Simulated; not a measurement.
{"formula": "Mn2WAl", "space_group": "Fm-3m", "property": "magnetic moments under pressure", "method": {"name": "r²SCAN, from cells of slightly less and more volume with the shape and atoms relaxed, at 0 K", "program": "dft", "known_error": "In our tests of r²SCAN on three strongly magnetic metals, the net moment's fall with pressure was within 12% of the measured one in two of them, but three times too small in YFe₂, and in 29 crystals whose d ln m/d ln V was 1 or more, another meta-GGA found no magnetic order in half, and typically differed by a factor of two in the rest."}, "notes": ["r²SCAN can give V, Cr or Mn moments that are too large, or that the real metal lacks, and may then make it far too soft. In one test, on ten metals in which a third or more of the atoms were of those elements and had at least 1 μB, three bulk moduli were 24 to 43% below the measured ones, and the rest within 18%.", "The values leave out spin–orbit coupling.", "The remaining notes are on the crystal's structure and ground state.", "The magnetic orders were compared without spin–orbit coupling, which is strong on W, and can change which is lowest.", "r²SCAN can give a metal moments that are too large, or that the real one lacks, and can choose the wrong order.", "r²SCAN's large moments on Mn made several metals' volumes over 5% too large in our tests."], "structure": {"cell": {"a": 6.11}, "sites": [["Mn", "8c", 0.25, 0.25, 0.25], ["W", "4a", 0, 0, 0], ["Al", "4b", 0.5, 0.5, 0.5]], "relaxed_in": "r²SCAN", "starting_structure": "a calculated one from the Open Quantum Materials Database"}, "values": {"log_moment_slope_with_log_volume": 1.15, "hydrostatic_bulk_modulus_GPa": 150}, "ground_state": {"method": "r²SCAN", "program": "dft", "energy_above_hull_meV_per_atom": 93, "magnetic_order": "ferrimagnetic"}, "notes_on_the_results": {"notes": ["With 2% less and more volume (steps of 0.02 in ln V), and the shape and atoms relaxed, in the same magnetic order, the pressure changes by +3.11 and −2.89 GPa, which is a bulk modulus of 150 GPa.", "The integral of the spin density's size, which is 2.04 μB per atom, changes by −2.33% when squeezed and by +2.26% when stretched, so d ln m/d ln V is 1.15. The net moment changes by −0.048 and +0.043 μB per formula unit."]}, "run_times": {"this_property": ["r²SCAN relaxation in a fixed cell, 3 runs (4 atoms, 15×15×15 k-mesh, spin-polarised, 1 step): 6 to 8 s each on 16 vCPUs (AMD EPYC), summing to 20 s."]}}